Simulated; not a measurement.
{"formula": "CaNiPdP2", "space_group": "I-4m2", "property": "plasma frequency and Fermi velocity", "method": {"name": "r²SCAN", "program": "The DFT code and BoltzTraP2 26.3.1", "known_error": "In our tests on 28 metals, its plasma frequencies missed the measured ones by 13% in the median and were mostly too high, most of all in the magnets Fe and FeSn, at 1.7 and 2.6 times the measured."}, "notes": ["BoltzTraP2 interpolated the bands from 264 irreducible k-points. The sums over the Fermi surface are at 300 K, without spin–orbit coupling. The plasma frequency is Drude's, unscreened. All electrons are taken to have one mean free path λ, which isn't calculated. Correlations that make electrons heavier are left out."], "structure": {"cell": {"a": 4.025, "c": 9.533}, "sites": [["Ca", "2a", 0, 0, 0], ["Ni", "2c", 0, 0.5, 0.25], ["Pd", "2d", 0, 0.5, 0.75], ["P", "4e", 0, 0, 0.3831]], "relaxed_in": "r²SCAN", "starting_structure": "a calculated one from the Open Quantum Materials Database"}, "values": {"plasma_frequency_eV": 4.81, "rms_fermi_velocity_1e5_m_per_s": 5.8, "resistivity_times_mean_free_path_1e-16_ohm_m2": 12.5, "lowest_plasma_frequency_eV": 4.28, "highest_plasma_frequency_eV": 5.72, "resistivity_times_mean_free_path_along_best_axis_1e-16_ohm_m2": 9.42, "resistivity_times_mean_free_path_along_worst_axis_1e-16_ohm_m2": 15.0}, "ground_state": {"method": "r²SCAN", "program": "dft", "energy_above_hull_meV_per_atom": 49, "magnetic_order": "none"}, "notes_on_the_results": {"notes": ["The plasma frequency is 4.28 eV in the ab plane and 5.72 along c, with a root mean square of 4.81. On their own k-mesh, these sums have 0.41 states per eV and atom at the Fermi level.", "The resistivity times λ is 15.0 × 10⁻¹⁶ Ω m² in the ab plane and 9.42 along c, with a harmonic mean of 12.5."]}, "run_times": {"this_property": ["r²SCAN single point with band energies, 3 runs (5 atoms, 576 k-points): from 14 s (bands at 100 k-points) to 23 s (bands at 320 k-points) on 4 vCPUs (AMD EPYC), summing to 56 s.", "BoltzTraP2, band interpolation and Boltzmann transport, 2 runs (5 atoms, 3 bands): 7 s (100 irreducible k-points) and 7 s (264 irreducible k-points) on 4 vCPUs (AMD EPYC).", "Together these used 4.7 vCPU-minutes."]}}